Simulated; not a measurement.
{"formula": "Gd2NpN4", "space_group": "Pbam", "property": "refractive index and optical absorption", "method": {"name": "r²SCAN by independent particles, moved to HSE06's gap, without excitons, local fields, phonons or spin–orbit coupling", "program": "dft", "known_error": "We have no test on magnets, and in our tests on 54 other crystals with direct gaps over 1.2 eV, it missed the refractive index measured below the gap by 3% on average."}, "notes": ["Spin–orbit coupling, which is left out, splits a partly filled f shell, and may change the gap and this spectrum markedly.", "The onsets share the error of HSE06's gap. We have no test on such magnets, and in our tests on four magnetic dioxides of actinides HSE06 missed the measured gap by 0.3 eV on average.", "The remaining notes are on the crystal's structure and ground state.", "A partly filled 5f shell has several states in r²SCAN, and a calculation can end in one that is up to 0.1 eV per atom above the lowest, with another gap and another ranking of the magnetic orders.", "The ground state's moments on neptunium are the spins alone, without the orbital moments that spin–orbit coupling brings. The real moments on neptunium, and their order, may be quite different, or they may vanish.", "r²SCAN puts the filled 5f levels of neptunium too high and the empty ones too low, so the real gap may be much wider than r²SCAN's.", "With spin–orbit coupling a gap in r²SCAN is usually too narrow, so it needn't be nearer the real one than the gap without.", "r²SCAN can choose the wrong magnetic order, or give one to a crystal that really has none."], "caution": "Some of these results are doubtful; see the notes after them.", "structure": {"cell": {"a": 5.86, "b": 9.719, "c": 3.54}, "sites": [["Gd", "4g", 0.0676, 0.3222, 0], ["Np", "2b", 0, 0, 0.5], ["N", "4g", 0.2285, 0.0467, 0], ["N", "4h", 0.1384, 0.809, 0.5]], "relaxed_in": "r²SCAN", "starting_structure": "a guess, made by putting other elements into another crystal's structure, and relaxing or resizing it with learned potentials"}, "values": {"refractive_index_at_long_wavelengths": 2.75, "electronic_permittivity": 7.59, "refractive_index_at_589_nm": 2.93, "refractive_index_at_589_nm_by_polarisation": {"along a": 2.91, "along b": 2.95, "along c": 2.93}, "birefringence_at_long_wavelengths": 0.054, "birefringence_at_589_nm": 0.047, "abbe_number": null, "onset_of_direct_absorption_at_1_per_μm_eV": 3.01, "onset_above_band_gap_eV": 0.82, "onset_of_direct_absorption_at_10_per_μm_eV": 3.5, "direct_absorption_at_589_nm_per_μm": 0, "efficiency_of_an_ideal_solar_cell_0.5_μm_thick_by_direct_absorption_percent": 5.3}, "ground_state": {"method": "r²SCAN", "program": "dft", "energy_above_hull_meV_per_atom": 0, "magnetic_order": "antiferromagnetic"}, "notes_on_the_results": {"notes": ["Every transition is moved up by 1.44 eV, which makes the least direct gap 2.62 eV, as in HSE06. The band gap in HSE06 is 2.19 eV, and without phonons nothing is absorbed between the two.", "The transition across r²SCAN's least direct gap is forbidden or nearly so: its Kane energy 2|p|²/m is under 0.01 eV. The first transition at that point whose mean Kane energy is 1 eV or more lies 1.61 eV higher.", "Direct absorption that is under 1 per μm, but can still matter in a thick piece, begins at the least direct gap of 2.62 eV.", "Some polarisation reaches 1 per μm at 2.67 eV, and at 3.08 eV all of them do, a spread of 0.41 eV. By axis, it is first reached at 2.76 eV along a, 2.67 eV along b and 2.96 eV along c. In between, the strongest absorption falls back to 0.98 per μm, at 2.82 eV.", "Up to 10 eV, the mean ε₂, smoothed by 0.1 eV, has a peak of 8.9 at 4.6 eV.", "The mean index rises by 0.1637 from 656 to 486 nm, for an Abbe number of 11.8, which doesn't count, since the crystal absorbs at or near those wavelengths.", "Sunlight (AM1.5G) offers 10.8 mA/cm² above the band gap of 2.19 eV, of which a film 500 nm thick on a mirror, with no reflection at its front, absorbs 3.1 by direct transitions. With only the radiative loss of a perfect absorber with that gap, a film's efficiency would be 5.3%. With so indirect a gap a real film also absorbs with a phonon's help, as silicon does, and could be far more efficient. That is as uncertain as the absorption near the edge.", "The shift exceeds the gap that it corrects, so the strength of the absorption near the edge is uncertain. Where that absorption is strong, the index is uncertain too, even at long wavelengths. In a magnet one shift for all transitions is crude, and those within an ion's own shell, which colour many such crystals, are missing. With Np, spin–orbit coupling could lower the edge by anything from almost nothing to about 1.2 eV, and no value from this spectrum is corrected for that. If p, d or f levels of Np form a band edge, spin–orbit coupling mixes them, which can brighten a weak or forbidden transition, though not one that parity forbids, and can shrink the spread between polarisations. r²SCAN misplaces the f levels of Gd and Np, so the transitions from or to them are unreliable.", "The remaining notes are on the crystal's structure and ground state.", "The ground state's band edges weren't searched for again with spin–orbit coupling, so its gap with that may be too wide."]}, "run_times": {"this_property": ["HSE06 single point with band energies, 2 runs (28 atoms, 24 k-points, bands at 5 k-points, spin-polarised): 17 to 18 min each on 16 vCPUs (Intel Xeon).", "PBEsol+U single point, 2 runs (28 atoms, 8 k-points, spin-polarised): 58 to 67 s each on 4 vCPUs (Intel Xeon).", "PBEsol+U search for the lowest filling of the orbitals (28 atoms, 8 k-points, spin-polarised, light settings): 4.9 min on 4 vCPUs (Intel Xeon).", "r²SCAN single point with independent-particle optics, 2 runs (28 atoms, 90 k-points, spin-polarised): 1.9 min (1 k-point for the optics, 181 empty bands) and 49 min (230 empty bands, k·p interpolation between the k-points) on 16 vCPUs (Intel Xeon).", "Together these used 23 vCPU-hours."]}}